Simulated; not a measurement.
{"formula": "Co2Pt", "space_group": "Cmcm", "property": "optical response and colour of a metal", "method": {"name": "r²SCAN", "program": "dft", "known_error": "In our tests on 21 metals, its reflectance near 633 nm missed the measured one by 4 percentage points in the median, but by 19 to 28 in copper, TiN and AuAl₂, and in an earlier test by 38 in VN."}, "notes": ["The spectrum is that of independent particles, without local fields or spin–orbit coupling. The free electrons' damping isn't calculated, but taken as 0.1 eV. The transitions between bands are smeared by 0.1 eV, and their lifetimes, which would smooth peaks and dips, are left out.", "A reflectance is a flat surface's at normal incidence, and the colour is that of its mirror reflection in daylight. They and ε are means over polarisations. The film is free-standing and has that mean ε, and the sunlight is AM1.5G. The sphere is far smaller than the wavelength, and a value for a range is a mean over photon energy.", "These are the figures of the magnetic order that is given, and can change much with that order. The plasma energy and colour can be far off if the moments are false.", "The lowest plasmon is taken as the first energy at which ε₁ rises through zero with an ε₂ under 2, or under 5 if that zero is sharp.", "The remaining notes are on the crystal's structure and ground state.", "r²SCAN puts the magnetic metals Cr, Fe and Co too low in energy beside many of their compounds, so one that has been made can seem unstable, most of all where that element is among its competing phases.", "r²SCAN can give a metal moments that are too large, or that the real one lacks, and can choose the wrong order."], "structure": {"cell": {"a": 7.995, "b": 4.482, "c": 4.162}, "sites": [["Co", "8g", 0.1761, 0.1665, 0.25], ["Pt", "4c", 0, 0.6843, 0.25]], "relaxed_in": "r²SCAN", "starting_structure": "a calculated one from the Alexandria database"}, "values": {"unscreened_plasma_energy_of_free_electrons_eV": 5.4, "least_unscreened_plasma_energy_over_polarisations_eV": 5.23, "polarisation_of_plasmon_and_onset": "none, as they are those of the mean ε", "lowest_plasmon_eV": null, "interband_onset_eV": null, "reflectance_percent": {"450 nm": 65, "550 nm": 67, "633 nm": 68, "650 nm": 68}, "permittivity_at_633_nm": {"ε1": -11, "ε2": 31}, "interband_ε2": {"0.5 eV": 55, "0.75 eV": 49, "1 eV": 45, "1.25 eV": 47, "1.5 eV": 48, "2 eV": 30, "3 eV": 15, "5 eV": 6.6}, "plasmonic_quality_−ε1/ε2_at_633_nm": 0.37, "colour_CIELAB": {"L*": 86, "a*": 0, "b*": 1, "C*": 2}, "sunlight_absorbed_by_an_opaque_piece_percent": 31, "daylight_through_a_10_nm_film_percent": 14, "width_of_hyperbolic_range_eV": 0.0, "absorption_of_a_small_sphere_in_water_um2_per_um3": {"400 to 700 nm": 11, "700 to 1350 nm": 3.1}, "mean_interband_ε2_from_800_to_2500_nm": 47}, "ground_state": {"method": "r²SCAN", "program": "dft", "energy_above_hull_meV_per_atom": 40, "magnetic_order": "ferromagnetic"}, "notes_on_the_results": {"notes": ["The free electrons' plasma energy is 5.40 eV (5.6 along a, 5.4 along b and 5.2 along c). The mean ε₁ first rises through zero at 1.14 eV, but with an ε₂ of 46 that is too damped to count as a plasmon. The mean ε has no plasmon up to 24 eV.", "The mean ε₂ of the transitions between bands is already over 1 at 0.3 eV, the lowest energy that is looked at, so no onset is given.", "At 633 nm, depending on the polarisation, it reflects 67% along a, 67% along b and 69% along c, a contrast of 3 points by the unrounded values.", "The absorption of a small sphere of it in water has no strong, clear peak between 0.5 and 5 eV, but rises to 81 μm² per μm³ by 5 eV. The sphere's plasmon needs ε₁ near −3.5 and a small ε₂.", "From 1.07 eV to 1.44 eV, ε₁ is negative for one polarisation and positive for another, and that is the widest of several such stretches. But to count as hyperbolic it has to be larger in size than ε₂ in both, and no such range is 0.05 eV wide. Within that stretch it comes nearest at 1.13 eV, where ε is 2.8 + 43i along a, −0.98 + 43i along b and −3.2 + 53i along c."]}, "run_times": {"this_property": ["r²SCAN single point with independent-particle optics (6 atoms, 1,152 k-points, 55 empty bands, spin-polarised): 73 min on 4 vCPUs (AMD EPYC)."]}}